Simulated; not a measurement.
{"formula": "BiHP4O12", "space_group": "P-1", "property": "surface energy and band edges", "of": {"face": "(0 0 1)", "termination": "O, with O at 0.89 Å and PO at 1.36 Å beneath it as cut"}, "method": {"name": "r²SCAN on a slab, with HSE06 for the band edges that are marked so", "program": "dft", "known_error": "In our tests on ten faces, ionisation energies were on average 0.4 eV off in HSE06 and 0.8 in r²SCAN, and up to 1.1 and 1.7 too low (MgO), and seven faces' affinities 0.3 and 0.4 eV off on average, and up to 0.9 and 1.2; the surface energy is untested."}, "notes": ["The band edges are the crystal's own, and leave out the face's states in the gap.", "The cut isn't flat, but goes round some atoms.", "The cut breaks 6.8 Bi–O (2.33 to 2.54 Å) bonds per nm², for the two new faces together.", "The slab is bare and stoichiometric. A learned potential (PET-OMat) chose its cut and starting positions, from which r²SCAN relaxed it, with its middle held. A reconstruction may have been missed.", "The remaining notes are on the crystal's structure and ground state.", "With spin–orbit coupling a gap in r²SCAN is usually too narrow, so it needn't be nearer the real one than the gap without."], "caution": "Some of these results are doubtful; see the notes after them.", "values": {"surface_energy_J_per_m2": 0.44, "ionisation_energy_eV": 9.22, "electron_affinity_eV": 3.44, "ionisation_energy_hse06_eV": 9.91, "electron_affinity_hse06_eV": 3.22, "gap_at_face_eV": 4.79, "filled_surface_states_above_valence_top_eV": 0.46, "empty_surface_states_below_conduction_bottom_eV": 0.52, "tensile_surface_stress_averaged_over_directions_N_per_m": 0.3, "outer_atoms_move_out_from_slab_middle_A": {"O": -0.92}}, "structure": {"cell": {"a": 7.106, "b": 8.645, "c": 8.877, "alpha": 98.75, "beta": 112.02, "gamma": 107.86}, "sites": [["Bi", "2i", 0.0966, 0.2636, 0.261], ["H", "2i", 0.482, 0.8579, 0.7583], ["P", "2i", 0.0795, 0.3855, 0.6599], ["P", "2i", 0.2073, 0.1921, 0.893], ["P", "2i", 0.3884, 0.7104, 0.42], ["P", "2i", 0.4304, 0.8708, 0.1591], ["O", "2i", 0.0416, 0.0305, 0.7563], ["O", "2i", 0.1125, 0.5678, 0.696], ["O", "2i", 0.1734, 0.3156, 0.5547], ["O", "2i", 0.1709, 0.3526, 0.8421], ["O", "2i", 0.1793, 0.7372, 0.4252], ["O", "2i", 0.1927, 0.8009, 0.0421], ["O", "2i", 0.2414, 0.2122, 0.0716], ["O", "2i", 0.3226, 0.5407, 0.3012], ["O", "2i", 0.4331, 0.9385, 0.8092], ["O", "2i", 0.4429, 0.2393, 0.3985], ["O", "2i", 0.4494, 0.2286, 0.9026], ["O", "2i", 0.4783, 0.8585, 0.3452]], "relaxed_in": "r²SCAN", "starting_structure": "a measured one from the Crystallography Open Database", "slab": {"atoms": 108, "thickness_A": 23.5, "surface_cell": {"a": 7.11, "b": 8.64, "gamma": 107.9}}}, "ground_state": {"method": "r²SCAN", "program": "dft", "energy_above_hull_meV_per_atom": 0, "magnetic_order": "none"}, "notes_on_the_results": {"notes": ["Relaxing moves O atoms by up to 1.4 Å, so the values are of a face that has rearranged, and may no longer end as it was cut.", "The values leave out spin–orbit coupling, which takes the crystal's gap from 5.77 to 4.66 eV, and can move both band edges.", "The remaining notes are on the crystal's structure and ground state.", "Without spin–orbit coupling, a wide gap in r²SCAN of an oxide of Bi is typically within about 10% of the measured edge of absorption."]}, "run_times": {"this_property": ["The learned potential PET-OMat, first guess at the structure, which DFT may not use (36 atoms): 12 s on 4 vCPUs (Intel Xeon).", "The learned potential PET-OMat, screening and relaxations of candidate slabs, 4 runs: from 3.0 min (at most 128 atoms, 1 face) to 19 min (at most 128 atoms, 14 faces) on 16 vCPUs (AMD EPYC), summing to 36 min.", "r²SCAN relaxation in a fixed cell, 5 runs (6 k-points, cell with vacuum): from 72 s (72 atoms, 11 steps) to 3.8 min (108 atoms, 12 steps) on 16 vCPUs (Intel Xeon), summing to 10 min.", "r²SCAN single point, 10 runs: from 8 s (36 atoms, 30 k-points) to 50 s (108 atoms, 6 k-points, cell with vacuum) on 16 vCPUs (Intel Xeon), summing to 5.0 min.", "r²SCAN single point with band energies, 3 runs: from 13 s (36 atoms, 3×3×3 k-mesh, bands at 1 k-point) to 1.8 min (108 atoms, 9 k-points, bands at 20 k-points, cell with vacuum) on 16 vCPUs (Intel Xeon), summing to 3.6 min.", "r²SCAN single point with band energies (36 atoms, 12 k-points, bands at 1 k-point): 18 s on 4 vCPUs (Intel Xeon).", "HSE06 single point with band energies (36 atoms, 12 k-points, bands at 2 k-points): 51 s on 16 vCPUs (Intel Xeon).", "HSE06 single point, 2 runs (72 atoms, 4 k-points, cell with vacuum): 71 s to 2.4 min each on 16 vCPUs (Intel Xeon).", "Together these used 16 vCPU-hours.", "These runs were for 3 cuts of its faces together."]}}